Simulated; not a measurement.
{"formula": "C12H9Br2NO2S", "space_group": "P-1", "property": "electric field gradients and quadrupole couplings", "method": {"name": "r²SCAN+rVV10", "program": "dft", "known_error": "In our tests on 74 crystals, 83 quadrupole couplings of various elements lay typically 10% from the measured ones, and within 25% four times in five, though small ones can be far off."}, "notes": ["The gradients are for atoms at rest. Vzz is the tensor's principal value of largest size. A coupling is the size of eQVzz/h, for the isotope's tabulated quadrupole moment Q (Stone, IAEA, INDC(NDS)-0833, 2021). A site's number counts its element's sites in the structure's order.", "Our tests had no ²H, and no ¹⁴N in a molecule. Where water or a CH₃, NH₃ or NH₄ group turns, a measured coupling is an average, and can be far smaller.", "The remaining notes are on the crystal's structure and ground state.", "In a crystal of molecules, the gap in r²SCAN+rVV10 was typically 35 to 45% narrower than by G₀W₀ in our tests."], "caution": "Some of these results are doubtful; see the notes after them.", "values": {"sites": {"C1": {"Vzz_1e21_V_per_m2": 3.07, "asymmetry": 0.24}, "C2": {"Vzz_1e21_V_per_m2": 3.1, "asymmetry": 0.08}, "C3": {"Vzz_1e21_V_per_m2": 3.07, "asymmetry": 0.21}, "C4": {"Vzz_1e21_V_per_m2": 3.01, "asymmetry": 0.1}, "C5": {"Vzz_1e21_V_per_m2": -2.17, "asymmetry": 0.12}, "C6": {"Vzz_1e21_V_per_m2": 3.62, "asymmetry": 0.04}, "C7": {"Vzz_1e21_V_per_m2": 2.22, "asymmetry": 0.19}, "C8": {"Vzz_1e21_V_per_m2": -3.48, "asymmetry": 0.67}, "C9": {"Vzz_1e21_V_per_m2": 2.68, "asymmetry": 0.24}, "C10": {"Vzz_1e21_V_per_m2": 1.87, "asymmetry": 0.57}, "C11": {"Vzz_1e21_V_per_m2": 2.95, "asymmetry": 0.81}, "C12": {"Vzz_1e21_V_per_m2": -2.45, "asymmetry": 0.15}, "H1": {"Vzz_1e21_V_per_m2": 2.85, "asymmetry": 0.07, "isotope": "2H", "quadrupole_coupling_size_MHz": 0.197, "highest_NQR_line_MHz": 0.151}, "H2": {"Vzz_1e21_V_per_m2": 2.88, "asymmetry": 0.05, "isotope": "2H", "quadrupole_coupling_size_MHz": 0.199, "highest_NQR_line_MHz": 0.152}, "H3": {"Vzz_1e21_V_per_m2": 2.9, "asymmetry": 0.08, "isotope": "2H", "quadrupole_coupling_size_MHz": 0.2, "highest_NQR_line_MHz": 0.154}, "H4": {"Vzz_1e21_V_per_m2": 2.82, "asymmetry": 0.06, "isotope": "2H", "quadrupole_coupling_size_MHz": 0.195, "highest_NQR_line_MHz": 0.149}, "H5": {"Vzz_1e21_V_per_m2": 2.83, "asymmetry": 0.06, "isotope": "2H", "quadrupole_coupling_size_MHz": 0.196, "highest_NQR_line_MHz": 0.15}, "H6": {"Vzz_1e21_V_per_m2": 2.87, "asymmetry": 0.07, "isotope": "2H", "quadrupole_coupling_size_MHz": 0.198, "highest_NQR_line_MHz": 0.152}, "H7": {"Vzz_1e21_V_per_m2": 2.83, "asymmetry": 0.08, "isotope": "2H", "quadrupole_coupling_size_MHz": 0.196, "highest_NQR_line_MHz": 0.151}, "H8": {"Vzz_1e21_V_per_m2": 2.9, "asymmetry": 0.05, "isotope": "2H", "quadrupole_coupling_size_MHz": 0.2, "highest_NQR_line_MHz": 0.152}, "H9": {"Vzz_1e21_V_per_m2": 3.24, "asymmetry": 0.19, "isotope": "2H", "quadrupole_coupling_size_MHz": 0.224, "highest_NQR_line_MHz": 0.178}, "O1": {"Vzz_1e21_V_per_m2": 11.5, "asymmetry": 0.19, "isotope": "17O", "quadrupole_coupling_size_MHz": 7.15, "highest_NQR_line_MHz": 2.13}, "O2": {"Vzz_1e21_V_per_m2": 12.1, "asymmetry": 0.06, "isotope": "17O", "quadrupole_coupling_size_MHz": 7.49, "highest_NQR_line_MHz": 2.25}, "N": {"Vzz_1e21_V_per_m2": -9.63, "asymmetry": 0.33, "isotope": "14N", "quadrupole_coupling_size_MHz": 4.76, "highest_NQR_line_MHz": 3.96}, "S": {"Vzz_1e21_V_per_m2": 5.25, "asymmetry": 0.19, "isotope": "33S", "quadrupole_coupling_size_MHz": 8.82, "highest_NQR_line_MHz": 4.44}, "Br1": {"Vzz_1e21_V_per_m2": 74.0, "asymmetry": 0.08, "Vzz_axis": "towards a neighbouring C", "isotope": "79Br", "quadrupole_coupling_size_MHz": 553, "highest_NQR_line_MHz": 277}, "Br2": {"Vzz_1e21_V_per_m2": 75.8, "asymmetry": 0.06, "Vzz_axis": "towards a neighbouring C", "isotope": "79Br", "quadrupole_coupling_size_MHz": 566, "highest_NQR_line_MHz": 283}}}, "structure": {"cell": {"a": 7.776, "b": 8.35, "c": 10.303, "alpha": 78.63, "beta": 84.92, "gamma": 72.6}, "sites": [["C", "2i", 0.0389, 0.3763, 0.1688], ["C", "2i", 0.0826, 0.7714, 0.0122], ["C", "2i", 0.0998, 0.1798, 0.0132], ["C", "2i", 0.1432, 0.5766, 0.8576], ["C", "2i", 0.1584, 0.2556, 0.1028], ["C", "2i", 0.2034, 0.6494, 0.9483], ["C", "2i", 0.189, 0.9211, 0.6061], ["C", "2i", 0.2135, 0.0785, 0.5522], ["C", "2i", 0.249, 0.7923, 0.5314], ["C", "2i", 0.2966, 0.1105, 0.4297], ["C", "2i", 0.3283, 0.8225, 0.4064], ["C", "2i", 0.3542, 0.9819, 0.353], ["H", "2i", 0.0899, 0.4349, 0.2359], ["H", "2i", 0.1306, 0.8252, 0.0842], ["H", "2i", 0.1253, 0.898, 0.7028], ["H", "2i", 0.1963, 0.0878, 0.962], ["H", "2i", 0.2385, 0.4805, 0.8094], ["H", "2i", 0.232, 0.6674, 0.5697], ["H", "2i", 0.3203, 0.2328, 0.3941], ["H", "2i", 0.3448, 0.6102, 0.9704], ["H", "2i", 0.5313, 0.0864, 0.825], ["O", "2i", 0.4228, 0.3206, 0.1985], ["O", "2i", 0.4896, 0.1699, 0.0075], ["N", "2i", 0.439, 0.0103, 0.2279], ["S", "2i", 0.3905, 0.1995, 0.1294], ["Br", "2i", 0.1304, 0.2596, 0.6493], ["Br", "2i", 0.3985, 0.6414, 0.3093]], "relaxed_in": "r²SCAN+rVV10", "starting_structure": "a measured one from the Crystallography Open Database"}, "ground_state": {"method": "r²SCAN+rVV10", "program": "dft", "energy_above_hull_meV_per_atom": 306, "magnetic_order": "none"}, "notes_on_the_results": {"notes": ["By Löwdin's projections, Br1's p orbital along the axis of Vzz holds 1.21 electrons, and the two across it 1.95 each on average; Br2's p orbital along the axis of Vzz holds 1.18 electrons, and the two across it 1.93 each on average. These counts move charge from anions to cations, so they compare only between sites with like neighbours, and to about 0.03 electron. In our tests such counts followed large changes of a gradient, but not always those of about 10%.", "Where the asymmetry is near 1, Vzz's sign and axis say little.", "The remaining notes are on the crystal's structure and ground state.", "Its volume ends 7% smaller than in the measured structure from which it began. The calculation leaves out thermal and zero-point expansion."]}, "run_times": {"this_property": ["r²SCAN+rVV10 single point with electric field gradients (54 atoms, 75 k-points): 25 s on 16 vCPUs (AMD EPYC).", "r²SCAN+rVV10 single point (54 atoms, 75 k-points): 42 s on 16 vCPUs (AMD EPYC).", "Together these used 18 vCPU-minutes."]}}